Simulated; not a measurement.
{"formula": "ThGeS", "space_group": "I4/mmm", "property": "Seebeck coefficient against doping and temperature", "of": {"carriers": "electrons"}, "method": {"name": "Boltzmann equation at a constant relaxation time, on r²SCAN's bands with spin–orbit coupling", "program": "The DFT code and BoltzTraP2 26.3.1", "known_error": "In our tests on six undoped semimetals at 300 K, it had the wrong sign in four, and missed the measured coefficients by 9 to 177 μV/K. In later tests with the DFT code on ScAs and WSi₂, whose bands overlap by over 1 eV, it had the right signs, and missed their small coefficients by up to 7 μV/K. Our only test on a doped crystal whose bands overlap by over 0.1 eV in r²SCAN was Cu₃SbSe₄, which is really a semiconductor, and there it missed measured coefficients by up to 340 μV/K."}, "notes": ["Each mass is that of one parabolic band with as many electrons and the same conductivity or Seebeck coefficient. Those are of the electrons alone, and count the undoped crystal's own among them.", "The values without an axis are for grains of all orientations side by side.", "While one sign of carrier conducts, the coefficient depends on how the relaxation time changes with energy, and not on its length. The second set of values has scattering in proportion to the density of states, which in doped crystals missed measurements by more, nearly always falling short, and sometimes had the wrong sign. Among undoped semimetals it had the measured sign in CoSi, NbP, NbAs, TaAs and ScAs, but on r²SCAN's bands not in Fe₂VAl.", "Doping only moves the Fermi level in the static crystal's bands, which is crude at 10²¹ per cm³. Phonon drag and polarons are left out, and whether the crystal can be so doped or so heated isn't calculated."], "caution": "Some of these results are doubtful; see the notes after them.", "structure": {"cell": {"a": 3.967, "c": 17.165}, "sites": [["Th", "4e", 0, 0, 0.1391], ["Ge", "4c", 0, 0.5, 0], ["S", "4e", 0, 0, 0.3122]], "relaxed_in": "r²SCAN", "starting_structure": "a measured one from the Crystallography Open Database"}, "values": {"net_doping_per_cm3": [1e+18, 1e+19, 1e+20, 1e+21], "seebeck_coefficient_microvolt_per_K": {"300 K": [36, 36, 40, 72], "600 K": [54, 54, 57, 51], "900 K": [52, 52, 53, 35]}, "seebeck_coefficient_with_scattering_by_density_of_states_microvolt_per_K": {"300 K": [37, 37, 37, 21], "600 K": [52, 52, 53, 37], "900 K": [55, 55, 55, 45]}, "seebeck_coefficient_by_axis_microvolt_per_K": {"a": {"300 K": [37, 37, 41, 76], "600 K": [55, 55, 59, 53], "900 K": [53, 53, 55, 36]}, "c": {"300 K": [2, 2, 3, 13], "600 K": [7, 7, 8, 14], "900 K": [9, 9, 10, 16]}}, "conductivity_over_relaxation_time_1e18_per_ohm_m_s": {"300 K": [380, 370, 360, 140], "600 K": [350, 350, 330, 190], "900 K": [340, 340, 330, 240]}, "conductivity_over_relaxation_time_by_axis_1e18_per_ohm_m_s": {"a": {"300 K": [550, 540, 520, 200], "600 K": [510, 500, 480, 270], "900 K": [490, 490, 480, 350]}, "c": {"300 K": [33, 33, 33, 29], "600 K": [32, 32, 32, 29], "900 K": [31, 31, 31, 29]}}, "undoped_seebeck_coefficient_microvolt_per_K": {"300 K": 36, "600 K": 54, "900 K": 52}, "undoped_seebeck_coefficient_with_scattering_by_density_of_states_microvolt_per_K": {"300 K": 37, "600 K": 52, "900 K": 55}, "undoped_seebeck_coefficient_by_axis_microvolt_per_K": {"a": {"300 K": 37, "600 K": 55, "900 K": 53}, "c": {"300 K": 2, "600 K": 7, "900 K": 9}}, "undoped_conductivity_over_relaxation_time_1e18_per_ohm_m_s": {"300 K": 380, "600 K": 350, "900 K": 340}, "undoped_conductivity_over_relaxation_time_by_axis_1e18_per_ohm_m_s": {"a": {"300 K": 550, "600 K": 510, "900 K": 490}, "c": {"300 K": 33, "600 K": 32, "900 K": 31}}, "undoped_carriers_of_each_sign_per_cm3": {"300 K": 8.9e+20, "600 K": 9.1e+20, "900 K": 9.8e+20}, "fermi_level_above_the_conduction_band_bottom_eV": {"300 K": [0.92, 0.92, 0.92, 1.03], "600 K": [0.92, 0.92, 0.93, 1.03], "900 K": [0.92, 0.92, 0.93, 1.03]}, "conductivity_mass_in_electron_masses": {"300 K": [0.51, 0.51, 0.52, 0.51], "600 K": [0.49, 0.49, 0.49, 0.41], "900 K": [0.43, 0.43, 0.43, 0.36]}, "seebeck_mass_in_electron_masses": {"300 K": [0.33, 0.33, 0.34, 1.5], "600 K": [0.78, 0.79, 0.86, 2.1], "900 K": [1.2, 1.2, 1.3, 1.9]}, "overlap_of_these_bands_eV": 1.07}, "ground_state": {"method": "r²SCAN", "program": "dft", "energy_above_hull_meV_per_atom": 0, "magnetic_order": "none"}, "notes_on_the_results": {"notes": ["The undoped crystal's own electrons and holes change the coefficient by 10 μV/K or more up to 10²¹ per cm³ at 300 K, up to 10²¹ at 600 K and up to 10²¹ at 900 K, and the second set's often at heavier doping and lower temperature too. Those values, of which some even have their sign reversed, hang on the overlap, and on giving electrons and holes the same relaxation time. r²SCAN can close a real gap. HSE06 gives these bands no gap.", "The bands have an overlap of 1.07 eV, against an overlap of 1.03 eV without spin–orbit coupling. A narrow gap or an overlap can change much with the method, and these results with it. r²SCAN puts empty f bands too low and filled ones too high, so these results would be unreliable if the narrow f bands of Th lay near a band edge, which this calculation doesn't tell.", "Within 0.3 eV of their bottom, the conduction bands have minima at the zone-boundary point k = (0, 0, 1) (one valley). Here k is in the reciprocal axes of the conventional cell. Valleys with a barrier of under 15 meV between them count as one.", "BoltzTraP2 interpolated the bands from 799 k-points that symmetry leaves distinct, and misses further points in and around the overlap by about 7 meV.", "If the real crystal has a gap, even HSE06 may leave it too narrow or closed, since the structure was relaxed without one, which can move the bonds that set it.", "The undoped values hang on the overlap, and the coefficient above all on the assumption that electrons and holes have the same relaxation time.", "No doping that was calculated gives the coefficient the carriers' own sign, so they have no power factor.", "The remaining notes are on the crystal's structure and ground state.", "Learned potentials relaxed some other structures of this formula and put them higher, and DFT didn't calculate them, so one may still be lower."]}, "run_times": {"this_property": ["r²SCAN+SOC single point with band energies, 4 runs (6 atoms, 512 k-points): from 11 s (bands at 48 k-points) to 33 s (bands at 270 k-points) on 16 vCPUs (AMD EPYC), summing to 85 s.", "BoltzTraP2, band interpolation and Boltzmann transport (6 atoms, 7 bands, 799 irreducible k-points): 27 s on 4 vCPUs (Intel Xeon).", "BoltzTraP2, band interpolation and search for valleys (6 atoms, 7 bands, 799 irreducible k-points): 24 s on 4 vCPUs (Intel Xeon).", "Together these used 26 vCPU-minutes."]}}